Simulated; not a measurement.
{"formula": "LiNb6Cl19", "space_group": "Pmma", "property": "relaxed structure and formation energy", "method": {"name": "r²SCAN+rVV10", "program": "dft", "known_error": "On layered crystals in our tests, it missed measured formation enthalpies by 0.08 eV per atom and volumes by 1.9% on average. Its competing phases and elements may have used any of our builds. Put on one zero, their energies agreed within 0.13 meV per atom in nine of ten, but about one magnetic run in fifty ended in another state."}, "notes": ["A learned potential took the relaxation's first steps, and DFT finished it. No distortion of lower symmetry was looked for, except any that an order of spins or orbitals brings, so the crystal may be unstable against one.", "The hull is built from a list of measured and predicted phases of these elements, in the same method. Most of those were relaxed by a learned potential and then loosely by DFT, which in a few left the potential's cell as it was.", "In our tests the cohesive energies of 22 transition metals missed by 0.4 eV per atom on average, and a compound carries its elements' errors in proportion.", "A label such as Nb1 counts that element's sites, in the structure's order.", "The formation energy is relative to bcc Li, bcc Nb and Cl₂ molecules.", "Our list of phases has no other structure of this formula, so none was compared."], "caution": "Some of these results are doubtful; see the notes after them.", "structure": {"cell": {"a": 28.051, "b": 6.772, "c": 6.411}, "sites": [["Li", "2a", 0, 0, 0], ["Nb", "4j", 0.1893, 0.5, 0.2832], ["Nb", "8l", 0.1057, 0.2879, 0.1561], ["Cl", "2f", 0.25, 0.5, 0.5806], ["Cl", "4i", 0.0557, 0, 0.3099], ["Cl", "4i", 0.1534, 0, 0.0119], ["Cl", "4j", 0.0505, 0.5, 0.3373], ["Cl", "4j", 0.1547, 0.5, 0.9345], ["Cl", "4k", 0.25, 0.2619, 0.1356], ["Cl", "8l", 0.0552, 0.2539, 0.8573], ["Cl", "8l", 0.1507, 0.2456, 0.4795]], "relaxed_in": "r²SCAN+rVV10", "before_relaxation": {"source": "a measured one from the Crystallography Open Database", "space_group": "Pmma", "cell": {"a": 28.145, "b": 6.783, "c": 6.414}, "sites": [["Li", "2a", 0, 0, 0], ["Nb", "4j", 0.1897, 0.5, 0.2868], ["Nb", "8l", 0.1057, 0.2858, 0.1589], ["Cl", "2f", 0.25, 0.5, 0.5833], ["Cl", "4i", 0.0561, 0, 0.3129], ["Cl", "4i", 0.1536, 0, 0.0152], ["Cl", "4j", 0.0511, 0.5, 0.3389], ["Cl", "4j", 0.1545, 0.5, 0.9397], ["Cl", "4k", 0.25, 0.2613, 0.1395], ["Cl", "8l", 0.0557, 0.2541, 0.8598], ["Cl", "8l", 0.1509, 0.246, 0.4811]]}}, "values": {"formation_energy_eV_per_atom": -1.696, "energy_above_hull_meV_per_atom": 0, "cohesive_energy_eV_per_atom": 4.28, "band_gap_eV": 0.95, "gap_is_direct": true, "least_direct_gap_eV": 0.95, "density_g_per_cm3": 3.38, "volume_Å3_per_atom": 23.42, "magnetic_order": "none", "dimensions_of_bonding": 2, "is_polar": false, "nearest_neighbours_Å": {"Nb–Cl": 2.39, "Li–Cl": 2.49}, "neighbours": {"Li": "6 Cl (4 at 2.49 and 2 at 2.53 Å) [LiCl₆ octahedron, angles 85 to 95°]", "Nb1 and Nb2": "6 Cl at 2.39 to 2.60 Å and 2 Nb at 2.87 Å [NbCl₆ octahedron, angles 79 to 108°]", "Cl1, Cl3 and Cl6": "2 Nb at 2.53 to 2.56 Å (84 to 100° apart)", "Cl2": "1 Li at 2.53 Å and 2 Nb at 2.60 Å", "Cl4 and Cl8": "2 Nb at 2.39 to 2.44 Å (73° apart)", "Cl5": "3 Nb at 2.44 Å", "Cl7": "1 Nb at 2.39 Å and 1 Li at 2.49 Å"}, "shortest_distances_of_other_pairs_Å": {"Li–Nb": 3.69}, "lowest_mixture_of_other_formulas": [{"formula": "Nb3Cl8", "space_group": "P-3m1", "share_of_atoms": 0.635, "formation_energy_eV_per_atom": -1.655, "structure_is_from": "the Materials Project"}, {"formula": "NbCl4", "space_group": "C2/m", "share_of_atoms": 0.288, "formation_energy_eV_per_atom": -1.619, "structure_is_from": "the Materials Project"}, {"formula": "LiCl", "space_group": "Fm-3m", "share_of_atoms": 0.077, "formation_energy_eV_per_atom": -2.126, "structure_is_from": "the Materials Project"}], "energy_above_that_mixture_meV_per_atom": -16}, "measured": ["Measured at an unlisted temperature: a = 28.145 Å, b = 6.783 Å and c = 6.414 Å (Ströbele and Meyer, Zeitschrift für anorganische und allgemeine Chemie 627, 2005, 2001; COD 1535254). The relaxed volume is 0.5% smaller. In the measured cell, the relaxed fractional coordinates put every atom within 0.04 Å of its measured place.", "Measured: volume 23.55 Å³/atom (diffraction)."], "notes_on_the_results": {"notes": ["Through its 6 Cl, Li shares edges with 4 Nb. Through its 6 Cl, Nb1 shares a face with 1 Nb, and edges with 2 Nb. Through its 6 Cl, Nb2 shares edges with 1 Li and 3 Nb.", "The strongest bonds, judged by their lengths, form layers, and the shortest contact between those is Cl–Cl at 3.39 Å.", "The relaxed crystal is itself among the listed phases, one from the Materials Project, and the Materials Project or the COD lists a sample in its space group.", "No lower state came from starting with parallel or opposed spins.", "The band gap is direct, at the zone-boundary point k = (0, 0.5, 0). Here k is in the reciprocal axes of the conventional cell.", "At its size, the gap in r²SCAN+rVV10 is typically 20 to 40% too narrow, by our tests, and can be under half the real one."]}, "run_times": {"relaxation_and_ground_state": ["The learned potential PET-MAD, first guess at the structure, which DFT may not use (52 atoms): 13 s on 4 vCPUs (AMD EPYC).", "r²SCAN+rVV10 single point, 4 runs (52 atoms): from 8 s (12 k-points, light settings) to 30 s (64 k-points) on 16 vCPUs (AMD EPYC), summing to 78 s.", "r²SCAN+rVV10 relaxation, 2 runs (52 atoms): 26 s (32 k-points, 2 steps) and 38 s (18 k-points, 8 steps) on 16 vCPUs (AMD EPYC).", "r²SCAN+rVV10 single point with band energies, 3 runs (52 atoms, 24 k-points): from 23 s (bands at 21 k-points) to 61 s (bands at 62 k-points) on 16 vCPUs (AMD EPYC), summing to 2.0 min.", "Together these used 70 vCPU-minutes."]}}